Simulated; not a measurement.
{"formula": "Ca2MnWO6", "space_group": "P2_1/c", "property": "surface energy and band edges", "of": {"face": "(0 0 1)", "terminations": ["O, with O at 0.08 Å and MnW at 0.46 Å beneath it as cut", "O, with 2 Ca at 0.12 Å beneath it as cut"]}, "method": {"name": "r²SCAN+U (U = 1.7 eV on Mn and 3 eV on W) on a slab, with HSE06 for the band edges that are marked so", "program": "dft", "known_error": "Magnets with a gap are untested, and on ten faces of other crystals ionisation energies were on average 0.8 eV too low in r²SCAN and 0.4 eV off in HSE06, and up to 1.7 and 1.1 too low. No slab in those tests had a U."}, "notes": ["The slab was started in the crystal's magnetic order, and no other was tried at the face.", "The band edges are the crystal's own, and leave out the face's states in the gap, which either side may hold.", "The moments are sizes, for each element's outermost atoms, however deep those lie. Each is within a sphere whose radius is about 0.4 of its atom's shortest bond, so a change in that bond at the face changes the value by that alone.", "The cut breaks 19.4 Ca–O (2.34 to 2.81 Å), 3.2 Mn–O (2.16 Å) and 3.2 W–O (1.92 Å) bonds per nm², for the two new faces together.", "The slab's two sides differ, so its energy and stress are their means, and any pair of numbers is in the order of the terminations.", "With a U, the d or f electrons at a face may have several states, and no other was sought.", "The slab is bare and stoichiometric. A learned potential (PET-OMat) chose its cut and starting positions, from which r²SCAN+U relaxed it, with its middle held. A reconstruction may have been missed.", "The values leave out spin–orbit coupling.", "The remaining notes are on the crystal's structure and ground state.", "In our tests on oxides of divalent Mn or Ni, the gap in r²SCAN with a U was mostly too narrow, by up to 1.8 eV.", "r²SCAN+U can choose the wrong magnetic order, or give one to a crystal that really has none."], "caution": "The crystal's structure or ground state is in some doubt; see the notes after the results.", "structure": {"cell": {"a": 5.446, "b": 5.668, "c": 9.487, "beta": 124.69}, "sites": [["Ca", "4e", 0.2319, 0.0572, 0.7468], ["Mn", "2a", 0, 0, 0], ["W", "2d", 0.5, 0, 0.5], ["O", "4e", 0.1656, 0.1862, 0.4521], ["O", "4e", 0.2611, 0.7186, 0.4415], ["O", "4e", 0.3673, 0.0386, 0.2651]], "relaxed_in": "r²SCAN+U (U = 1.7 eV on Mn and 3 eV on W)", "starting_structure": "a calculated one from the Materials Project", "slab": {"atoms": 120, "thickness_A": 23.4, "surface_cell": {"a": 5.67, "b": 10.89, "gamma": 90.0}}}, "values": {"mean_surface_energy_J_per_m2": 1.27, "ionisation_energy_eV": [5.36, 3.62], "electron_affinity_eV": [3.09, 1.35], "ionisation_energy_hse06_eV": [5.97, 4.2], "electron_affinity_hse06_eV": [2.9, 1.13], "filled_surface_states_above_valence_top_eV": 0.49, "mean_tensile_surface_stress_averaged_over_directions_N_per_m": 0.6, "outer_atoms_move_out_from_slab_middle_A": [{"O": 0.02}, {"O": -0.02}], "moment_within_spheres_of_topmost_atoms_μB": [{"Mn": 4.18}, {"Mn": 4.09}], "their_moment_within_spheres_in_the_crystal_μB": [{"Mn": 4.2}, {"Mn": 4.2}]}, "ground_state": {"method": "r²SCAN+U", "program": "dft", "energy_above_hull_meV_per_atom": 0, "magnetic_order": "antiferromagnetic"}, "notes_on_the_results": {"notes": ["Another cut of this face gives 1.3 J/m².", "The remaining notes are on the crystal's structure and ground state.", "Learned potentials relaxed some other structures of this formula and put them higher, and DFT didn't calculate them, so one may still be lower."]}, "run_times": {"this_property": ["The learned potential PET-OMat, first guess at the structure, which DFT may not use (40 atoms): 15 s on 4 vCPUs (AMD EPYC).", "The learned potential PET-OMat, screening and relaxations of candidate slabs, 4 runs: from 1.9 min (at most 96 atoms, 1 face) to 12 min (at most 200 atoms, 9 faces) on 16 vCPUs (AMD EPYC), summing to 23 min.", "r²SCAN+U relaxation in a fixed cell, 2 runs (80 atoms, spin-polarised, cell with vacuum, 8 steps): 1.8 min (4 k-points) and 2.2 min (6 k-points) on 16 vCPUs.", "r²SCAN+U single point, 4 runs (spin-polarised): from 54 s (40 atoms, 32 k-points) to 5.4 min (80 atoms, 9 k-points, cell with vacuum) on 4 vCPUs, summing to 9.1 min.", "r²SCAN+U single point (80 atoms, 8 k-points, spin-polarised, cell with vacuum): 2.5 min on 16 vCPUs (Intel Xeon).", "r²SCAN+U relaxation in a fixed cell, 6 runs (spin-polarised, cell with vacuum): from 96 s (80 atoms, 6 k-points, 6 steps) to 3.5 min (120 atoms, 6 k-points, 7 steps) on 16 vCPUs (AMD EPYC), summing to 16 min.", "r²SCAN+U single point, 11 runs (spin-polarised, cell with vacuum): from 33 s (80 atoms, 4 k-points) to 2.9 min (120 atoms, 9 k-points) on 16 vCPUs (AMD EPYC), summing to 19 min.", "r²SCAN+U single point with band energies, 5 runs (spin-polarised): from 15 s (40 atoms, 18 k-points, bands at 1 k-point) to 8.0 min (120 atoms, 9 k-points, bands at 14 k-points, cell with vacuum) on 16 vCPUs (AMD EPYC), summing to 30 min.", "HSE06 single point with band energies (40 atoms, 18 k-points, bands at 6 k-points, spin-polarised): 2.1 min on 32 vCPUs (AMD EPYC).", "HSE06 single point, 4 runs (80 atoms, spin-polarised, cell with vacuum): from 5.0 min (4 k-points) to 7.1 min (6 k-points) on 16 vCPUs (AMD EPYC), summing to 24 min.", "Together these used 33 vCPU-hours.", "These runs were for 4 cuts of its faces together."]}}